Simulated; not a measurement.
{"formula": "CaAlB14", "space_group": "Imma", "property": "electric field gradients and quadrupole couplings", "method": {"name": "r²SCAN", "program": "dft", "known_error": "In our tests on 74 crystals, 83 quadrupole couplings of various elements lay typically 10% from the measured ones, and within 25% four times in five, though small ones can be far off."}, "notes": ["The gradients are for atoms at rest. Vzz is the tensor's principal value of largest size. A coupling is the size of eQVzz/h, for the isotope's tabulated quadrupole moment Q (Stone, IAEA, INDC(NDS)-0833, 2021). A site's number counts its element's sites in the structure's order."], "caution": "Some of these results are doubtful; see the notes after them.", "values": {"sites": {"Ca": {"Vzz_1e21_V_per_m2": 2.33, "asymmetry": 0.78, "isotope": "43Ca", "quadrupole_coupling_size_MHz": 2.29, "highest_NQR_line_MHz": 0.459}, "Al": {"Vzz_1e21_V_per_m2": 3.91, "asymmetry": 0.85, "Vzz_axis": "at 86° to its shortest bond (to B)", "isotope": "27Al", "quadrupole_coupling_size_MHz": 13.8, "highest_NQR_line_MHz": 3.75}, "B1": {"Vzz_1e21_V_per_m2": 0.63, "asymmetry": 0.53, "isotope": "11B", "quadrupole_coupling_size_MHz": 0.617, "highest_NQR_line_MHz": 0.323}, "B2": {"Vzz_1e21_V_per_m2": 1.0, "asymmetry": 0.71, "isotope": "11B", "quadrupole_coupling_size_MHz": 0.983, "highest_NQR_line_MHz": 0.532}, "B3": {"Vzz_1e21_V_per_m2": -1.14, "asymmetry": 0.0, "isotope": "11B", "quadrupole_coupling_size_MHz": 1.11, "highest_NQR_line_MHz": 0.557}, "B4": {"Vzz_1e21_V_per_m2": -0.72, "asymmetry": 0.77, "isotope": "11B", "quadrupole_coupling_size_MHz": 0.705, "highest_NQR_line_MHz": 0.386}, "B5": {"Vzz_1e21_V_per_m2": -0.81, "asymmetry": 0.51, "isotope": "11B", "quadrupole_coupling_size_MHz": 0.794, "highest_NQR_line_MHz": 0.414}}}, "structure": {"cell": {"a": 5.892, "b": 10.457, "c": 8.256}, "sites": [["Ca", "4e", 0, 0.25, 0.6474], ["Al", "4c", 0.25, 0.25, 0.25], ["B", "8h", 0, 0.089, 0.1667], ["B", "8h", 0, 0.145, 0.3734], ["B", "8h", 0, 0.1664, 0.9643], ["B", "16j", 0.1626, 0.0597, 0.8383], ["B", "16j", 0.2479, 0.0796, 0.0475]], "relaxed_in": "r²SCAN", "starting_structure": "a calculated one from the Alexandria database"}, "ground_state": {"method": "r²SCAN", "program": "dft", "energy_above_hull_meV_per_atom": 48, "magnetic_order": "none"}, "notes_on_the_results": {"notes": ["By Löwdin's projections, Al's p orbital along the axis of Vzz holds 0.38 electrons, and the two across it 0.48 each on average. These counts move charge from anions to cations, so they compare only between sites with like neighbours, and to about 0.03 electron. In our tests an imbalance of under 0.2 electron followed the gradient poorly.", "At Ca, B1, B2, B3, B4 and B5, a coarser mesh of k-points may change the gradient by up to a quarter, or by 0.04 × 10²¹ V/m² where it is small.", "Where the asymmetry is near 1, Vzz's sign and axis say little.", "The remaining notes are on the crystal's structure and ground state.", "The ground state's Fermi level lies about 1.2 eV above a gap of about 1.3 eV, with 2 electrons between them for every 32 atoms."]}, "run_times": {"this_property": ["r²SCAN single point with electric field gradients, 2 runs (32 atoms): 8 s (240 k-points) and 11 s (500 k-points) on 16 vCPUs (AMD EPYC).", "r²SCAN single point (32 atoms, 360 k-points): 16 s on 16 vCPUs (AMD EPYC).", "Together these used 9.3 vCPU-minutes."]}}